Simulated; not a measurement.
{"formula": "Sb2S3", "space_group": "Pnma", "property": "the elastic constants, and the bulk, shear and Young's moduli", "method": {"name": "small strains, starting from the crystal as relaxed in optB86b-vdW", "program": "VASP 6.6.1", "run_in": "optB86b-vdW", "as_run": ["VASP strained the relaxed crystal, in optB86b-vdW."], "by_quantity": ["bulk modulus: optB86b-vdW, Hill's mean"], "in_general": "The cell is strained slightly along each independent direction, its atoms are relaxed, and the elastic constants are read from the stresses, in the ground state's own method and magnetic order. The moduli are Hill's means for a dense polycrystal at 0 K. They say how a perfect crystal gives at first, and nothing of when it yields or breaks. Our DFT code, VASP or ABINIT gives the forces and stresses, and our own scripts fit the constants to them. Outside our DFT code they also relax the atoms, and they correct VASP's stress for its cutoff.", "caveats": ["The moduli of chains, molecules or separate atoms can depend strongly on how dispersion forces are treated. In our tests on seven such crystals, rVV10 multiplied r²SCAN's bulk modulus by 1.0 to 2.1, most in a noble gas and least in those with hydrogen bonds."]}, "notes": ["VASP strained the relaxed crystal, in optB86b-vdW.", "The moduli of chains, molecules or separate atoms can depend strongly on how dispersion forces are treated. In our tests on seven such crystals, rVV10 multiplied r²SCAN's bulk modulus by 1.0 to 2.1, most in a noble gas and least in those with hydrogen bonds."], "structure": {"cell": {"a": 11.365, "b": 3.865, "c": 11.081}, "sites": [["Sb", "4c", 0.0241, 0.25, 0.1731], ["Sb", "4c", 0.3486, 0.25, 0.9648], ["S", "4c", 0.05, 0.25, 0.6259], ["S", "4c", 0.209, 0.25, 0.307], ["S", "4c", 0.3753, 0.25, 0.5588]], "relaxed_in": "optB86b-vdW", "starting_structure": "a measured one from the Crystallography Open Database"}, "values": {"bulk_modulus_in_GPa": 31, "shear_modulus_in_GPa": 17, "Young's_modulus_in_GPa": 44}, "notes_on_the_results": {"notes": ["Elastic constants in GPa (atoms relaxed under strains of about 1%, x along a and y in the plane of a and b): C₁₁ = 36.3, C₁₂ = 18.0, C₁₃ = 15.0, C₂₂ = 92.5, C₂₃ = 27.2, C₃₃ = 54.8, C₄₄ = 31.2, C₅₅ = 16.0, C₆₆ = 8.1.", "A polycrystal, by Hill's mean: bulk modulus 30.9 GPa, shear modulus 17.2 GPa, Young's modulus 43.6 GPa, Poisson's ratio 0.27."]}, "run_times": {"this_calculation": ["The learned potential PET-OMat, finite-difference Hessian to precondition DFT's relaxation, 7 runs (20 atoms): 10 to 12 s each on 4 vCPUs, summing to 79 s.", "VASP, optB86b-vdW relaxation in a fixed cell for the elastic constants, 7 runs (20 atoms, 40 k-points): from 4.6 min (2 steps) to 21 min (10 steps) on 32 vCPUs, summing to 77 min.", "Together these used 41 vCPU-hours."]}}